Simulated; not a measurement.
{"material": "amorphous SiO₂/largely crystalline HfO₂ with an oxide layer of 50% Ge and 50% Li, at 3.6×10¹⁴ cations/cm²", "family": "thinner and thicker dipole layers between amorphous silica and largely crystalline hafnia", "design": {"dopant": "Li", "codopant": "Ge", "share": 50, "cations": 4}, "added_cations_1e14_per_cm2": {"Ge": 1.81, "Li": 1.81}, "method": "Learned potentials made this structure. NEP89 quenched the two films, and PET-MAD relaxed them, and then, with every mass set to 25 u, melted the middle of the stack at 5000 K, held it at 3200 K for 4.5 ps, cooled it to 1400 K in 9 ps and then to 100 K, and relaxed it. r²SCAN at 500 eV (PAW, Γ point, dipole correction) then relaxed it for up to 12 steps, towards 0.12 eV/Å. Atoms tagged 0 stayed where the potentials put them, and those tagged 2 moved as one body. The undoped stacks' and crystalline oxides' values were calculated beforehand in the DFT code, with the same PAW files. A threshold shift is the vacuum step of a blank, which is the same stack with a layer of HfO₂, less this stack's. The blank's layer has as many cations as this one. What HSE06 adds to the blank is taken from a blank with eight. No cell was tested for whether bonds still join the silica to the hafnia.", "check_against_measurements": "At this dose the method failed its check. With La, Al and Y, mean shifts from the blank were 0.165 V off, where predicting no shift gives 0.166, though the three came out in the measured order. From the stack with no layer, which wasn't the check's zero, they were 0.05 V off. The measured values were interpolated or scaled from other doses, and the other elements and quantities are unchecked at this one. No measured shift was compared for Ge. No measured shift was compared for Li.", "limits": "There is no silicon channel, gate metal or fixed charge, and the layer was put at the interface by hand. The potentials have no explicit long-range electrostatics. PET-MAD's energies favour large dipoles more than r²SCAN's do, so it probably exaggerates differences between layers. The slab's free faces can set its gap. The melt's height is fixed by an assumed volume for each oxide, which the added thickness mostly repeats.", "note": "This is one small glass. Its step scatters from glass to glass by 0.6 to 1.2 V, depending on the layer, so only the mean of many is a prediction. A state's shares are as the DFT code divides it among the atoms, and another division would give other shares.", "zero_of_the_shifts": "The blank only adds HfO₂ to HfO₂, which should shift nothing, yet its vacuum step lies 0.21 ± 0.05 V from that of the stack with no layer, for an unknown cause. So the zero of these shifts is unsure by about that much, and those from the blank were mostly more negative than the measured ones.", "threshold_shift_of_all_cells_V": {"mean": -0.476, "standard_error": 0.076, "cells": 126, "mean_from_the_stack_with_no_layer": -0.257}, "r2SCAN": {"vacuum_step_hafnia_less_silica_eV": -1.334, "slab_gap_eV": 4.494, "highest_filled_state_shares": {"Si": 0.01, "O": 0.94, "Hf": 0.03, "Li": 0.01, "Ge": 0.0}, "lowest_empty_state_shares": {"Si": 0.0, "O": 0.4, "Hf": 0.6, "Li": 0.0, "Ge": 0.0}, "threshold_shift_V": 0.102, "largest_force_left_eV_per_angstrom": 0.079, "dopants": {"Ge": {"effective_coordination_number": 3.99, "oxygen_bond_angstrom": 1.751, "share_of_its_oxygens_on_Si": 0.75, "share_of_its_oxygens_on_Hf": 0.25}, "Li": {"effective_coordination_number": 3.0, "oxygen_bond_angstrom": 1.956, "share_of_its_oxygens_on_Si": 0.8, "share_of_its_oxygens_on_Hf": 0.4}}, "Si_O_Si_bridges": 42, "oxygens_on_one_Si": 12, "O_O_bonds": 0}, "structure_from_the_learned_potentials": {"cell_angstrom": [10.5, 10.5, 28.0], "elements": "Si Si O O Si O Si O Si Si O O O O O O Si O O Si O O Si O O O O O Si O O O O Si O O Si Si O O Si O Si Si O O Si Si O O O O O O Si O O O O O O O Si O O Si O Si Si O O Si O O O Hf Hf O Hf Hf O Hf Hf O O O O O O Hf O O O O O O O O O Hf Hf O O O Hf Hf O O O Hf O O O O Hf O Hf O O Hf Hf O Hf Hf Hf Hf O O O O O Hf O Hf O O O O O Hf O O O Hf Li O O O O Li Ge Ge O", "tags": "101011110001111000100001101100000001100111100011101010011100011000010001112212221112122122111221222121121112122221211122121121211122221121211122111111111", "positions_angstrom": [[3.229, 2.956, 13.671], [3.743, 7.962, 6.474], [8.936, 9.092, 15.198], [6.683, 7.696, 8.369], [9.866, 5.107, 11.381], [1.362, 7.943, 9.744], [4.716, 9.092, 14.07], [2.703, 5.613, 9.538], [7.82, 4.75, 7.527], [2.595, 2.684, 7.804], [5.491, 1.182, 6.641], [10.024, 9.239, 10.832], [5.758, 5.34, 12.577], [5.946, 6.905, 10.652], [6.437, 9.731, 10.489], [7.615, 5.301, 9.046], [2.109, 6.927, 8.784], [10.08, 1.79, 8.64], [7.528, 7.478, 12.549], [6.416, 6.373, 9.254], [4.412, 10.348, 8.603], [3.906, 3.559, 8.123], [4.159, 0.345, 7.066], [4.935, 8.512, 12.545], [7.4, 5.566, 14.399], [9.396, 4.462, 7.364], [4.841, 2.849, 13.173], [4.339, 0.692, 11.054], [6.806, 7.455, 6.757], [1.114, 6.364, 7.652], [6.284, 1.548, 9.137], [2.072, 2.208, 9.24], [2.573, 7.153, 5.622], [4.028, 4.717, 9.244], [5.128, 5.672, 8.591], [10.478, 3.831, 10.477], [10.242, 7.963, 9.856], [6.64, 1.864, 7.572], [7.368, 5.939, 6.502], [3.234, 4.549, 13.079], [0.374, 10.326, 11.71], [0.196, 5.214, 12.8], [10.304, 9.2, 14.388], [9.496, 8.738, 6.829], [3.752, 9.564, 6.174], [1.523, 3.654, 7.13], [3.242, 0.51, 12.246], [0.498, 2.356, 9.867], [4.485, 4.072, 10.672], [0.493, 5.216, 5.434], [8.305, 4.979, 11.888], [6.892, 3.44, 7.294], [1.991, 9.992, 11.863], [9.544, 8.254, 8.391], [1.056, 6.641, 6.06], [9.883, 6.502, 10.494], [0.245, 7.796, 13.619], [0.269, 1.294, 11.058], [3.296, 7.754, 8.039], [2.926, 1.389, 6.913], [8.011, 1.134, 7.174], [10.222, 10.308, 13.191], [4.675, 4.227, 12.273], [10.473, 7.84, 5.877], [5.292, 7.533, 6.142], [9.605, 1.288, 7.146], [10.063, 10.273, 6.764], [5.376, 0.334, 9.842], [0.107, 3.94, 6.426], [7.954, 8.522, 6.287], [10.096, 2.412, 6.038], [7.284, 5.849, 12.832], [0.562, 2.335, 18.859], [5.93, 0.613, 16.897], [1.975, 4.05, 20.749], [8.694, 0.549, 22.131], [7.126, 2.324, 17.317], [4.693, 7.555, 20.555], [3.448, 0.551, 22.14], [6.109, 2.301, 21.03], [6.628, 7.479, 16.85], [1.819, 9.533, 17.135], [1.742, 2.369, 16.923], [9.945, 4.053, 20.544], [8.367, 0.806, 16.762], [9.944, 0.552, 20.548], [4.744, 2.305, 22.507], [5.99, 9.307, 18.93], [4.694, 0.555, 20.552], [0.861, 5.801, 21.03], [0.562, 4.037, 16.855], [8.752, 9.117, 18.047], [8.463, 2.304, 18.828], [9.943, 7.552, 20.545], [1.974, 7.553, 20.75], [3.711, 8.061, 14.756], [9.992, 2.304, 22.505], [7.552, 9.302, 22.554], [7.551, 5.797, 22.559], [7.38, 9.506, 16.343], [6.109, 9.301, 21.032], [2.665, 2.746, 15.143], [0.525, 0.702, 16.911], [2.301, 2.302, 22.566], [9.932, 7.543, 18.451], [9.67, 0.578, 18.375], [2.915, 3.775, 17.819], [2.302, 9.302, 22.565], [0.673, 9.457, 18.886], [3.446, 7.552, 22.142], [7.223, 0.551, 20.739], [4.694, 4.059, 20.555], [1.974, 0.552, 20.752], [5.928, 5.815, 18.992], [0.861, 2.301, 21.034], [5.606, 2.333, 18.826], [7.704, 5.617, 16.322], [6.011, 4.104, 16.836], [9.993, 9.298, 22.505], [8.698, 7.548, 22.131], [9.735, 4.014, 18.401], [7.55, 2.299, 22.553], [4.695, 0.326, 18.393], [5.143, 7.548, 18.251], [0.86, 9.301, 21.033], [1.854, 5.645, 17.148], [7.224, 4.051, 20.74], [3.769, 6.128, 17.638], [8.473, 3.767, 16.754], [3.684, 8.987, 17.864], [7.22, 7.549, 20.747], [3.446, 4.051, 22.141], [9.992, 5.799, 22.502], [8.697, 4.049, 22.129], [0.69, 5.682, 18.907], [9.578, 6.161, 15.64], [4.743, 5.802, 22.516], [3.853, 10.459, 13.654], [2.3, 5.802, 22.561], [4.748, 4.281, 18.364], [1.074, 7.576, 17.238], [8.738, 5.94, 18.18], [4.745, 9.304, 22.511], [6.106, 5.799, 21.038], [3.401, 6.256, 14.29], [1.182, 9.467, 15.224], [1.747, 5.856, 15.128], [2.524, 1.927, 12.621], [2.973, 0.858, 17.545], [2.209, 8.711, 13.839], [6.321, 8.333, 11.564], [0.211, 6.161, 14.311], [6.09, 9.421, 14.815]]}, "structure_after_r2SCAN": {"cell_angstrom": [10.5, 10.5, 28.0], "elements": "Si Si O O Si O Si O Si Si O O O O O O Si O O Si O O Si O O O O O Si O O O O Si O O Si Si O O Si O Si Si O O Si Si O O O O O O Si O O O O O O O Si O O Si O Si Si O O Si O O O Hf Hf O Hf Hf O Hf Hf O O O O O O Hf O O O O O O O O O Hf Hf O O O Hf Hf O O O Hf O O O O Hf O Hf O O Hf Hf O Hf Hf Hf Hf O O O O O Hf O Hf O O O O O Hf O O O Hf Li O O O O Li Ge Ge O", "tags": "101011110001111000100001101100000001100111100011101010011100011000010001112212221112122122111221222121121112122221211122121121211122221121211122111111111", "positions_angstrom": [[3.35, 3.057, 13.532], [3.743, 7.962, 6.474], [9.085, 9.183, 15.12], [6.683, 7.696, 8.369], [9.935, 5.157, 11.324], [1.39, 7.97, 9.734], [4.845, 9.219, 14.012], [2.703, 5.609, 9.545], [7.82, 4.75, 7.527], [2.595, 2.684, 7.804], [5.491, 1.182, 6.641], [10.062, 9.316, 10.775], [5.899, 5.411, 12.604], [5.909, 6.927, 10.635], [6.485, 9.744, 10.407], [7.615, 5.301, 9.046], [2.109, 6.927, 8.784], [10.08, 1.79, 8.64], [7.665, 7.551, 12.369], [6.416, 6.373, 9.254], [4.412, 10.348, 8.603], [3.906, 3.559, 8.123], [4.159, 0.345, 7.066], [5.029, 8.58, 12.507], [7.677, 5.77, 14.299], [9.396, 4.462, 7.364], [4.967, 2.921, 13.094], [4.395, 0.717, 11.026], [6.806, 7.455, 6.757], [1.114, 6.364, 7.652], [6.284, 1.548, 9.137], [2.072, 2.208, 9.24], [2.573, 7.153, 5.622], [4.028, 4.717, 9.244], [5.128, 5.672, 8.591], [10.529, 3.891, 10.413], [10.271, 8.013, 9.84], [6.64, 1.864, 7.572], [7.368, 5.939, 6.502], [3.37, 4.645, 12.949], [0.404, 10.402, 11.654], [0.264, 5.302, 12.736], [10.429, 9.317, 14.28], [9.496, 8.738, 6.829], [3.752, 9.564, 6.174], [1.523, 3.654, 7.13], [3.279, 0.576, 12.191], [0.507, 2.399, 9.839], [4.615, 4.11, 10.632], [0.493, 5.216, 5.434], [8.377, 4.994, 11.805], [6.892, 3.44, 7.294], [2.022, 10.074, 11.81], [9.544, 8.254, 8.391], [1.056, 6.641, 6.06], [9.908, 6.552, 10.454], [0.381, 7.932, 13.478], [0.279, 1.378, 11.049], [3.296, 7.754, 8.039], [2.926, 1.389, 6.913], [8.011, 1.134, 7.174], [10.234, 10.431, 13.116], [4.833, 4.307, 12.216], [10.473, 7.84, 5.877], [5.292, 7.533, 6.142], [9.605, 1.288, 7.146], [10.063, 10.273, 6.764], [5.399, 0.334, 9.815], [0.107, 3.94, 6.426], [7.954, 8.522, 6.287], [10.096, 2.412, 6.038], [7.437, 5.942, 12.743], [0.834, 2.583, 18.66], [6.142, 0.896, 16.656], [2.272, 4.316, 20.519], [8.992, 0.815, 21.901], [7.397, 2.568, 17.091], [4.99, 7.821, 20.325], [3.745, 0.817, 21.91], [6.406, 2.567, 20.8], [6.871, 7.721, 16.695], [2.083, 9.763, 16.925], [1.969, 2.594, 16.802], [10.242, 4.319, 20.314], [8.6, 1.015, 16.568], [10.241, 0.818, 20.318], [5.041, 2.57, 22.277], [6.277, 9.579, 18.677], [4.991, 0.821, 20.322], [1.158, 6.067, 20.8], [0.814, 4.275, 16.665], [9.013, 9.361, 17.895], [8.734, 2.54, 18.608], [10.24, 7.818, 20.315], [2.271, 7.819, 20.52], [3.866, 8.188, 14.74], [10.289, 2.57, 22.274], [7.849, 9.568, 22.324], [7.848, 6.063, 22.329], [7.547, 9.729, 16.224], [6.406, 9.567, 20.802], [2.843, 2.878, 15.011], [0.765, 0.929, 16.701], [2.598, 2.568, 22.336], [10.199, 7.777, 18.22], [9.919, 0.799, 18.162], [3.183, 4.027, 17.611], [2.599, 9.568, 22.335], [0.955, 9.698, 18.666], [3.743, 7.817, 21.912], [7.52, 0.817, 20.509], [4.991, 4.325, 20.325], [2.271, 0.817, 20.522], [6.216, 6.064, 18.762], [1.158, 2.567, 20.804], [5.899, 2.592, 18.607], [7.906, 5.859, 16.227], [6.262, 4.362, 16.619], [10.29, 9.564, 22.275], [8.994, 7.814, 21.901], [9.989, 4.266, 18.196], [7.847, 2.565, 22.323], [4.952, 0.594, 18.176], [5.372, 7.799, 18.073], [1.157, 9.566, 20.803], [2.121, 5.878, 16.946], [7.521, 4.317, 20.51], [4.032, 6.366, 17.458], [8.731, 4.02, 16.568], [3.959, 9.252, 17.652], [7.517, 7.815, 20.517], [3.743, 4.317, 21.911], [10.29, 6.065, 22.272], [8.994, 4.315, 21.899], [0.967, 5.936, 18.689], [9.82, 6.402, 15.587], [5.04, 6.068, 22.286], [3.913, 10.538, 13.591], [2.598, 6.068, 22.331], [5.012, 4.537, 18.153], [1.37, 7.811, 17.052], [8.987, 6.171, 18.054], [5.042, 9.57, 22.281], [6.404, 6.065, 20.808], [3.618, 6.389, 14.089], [1.325, 9.627, 15.056], [1.955, 6.043, 14.925], [2.613, 2.027, 12.514], [3.204, 1.092, 17.402], [2.345, 8.757, 13.75], [6.377, 8.368, 11.485], [0.37, 6.308, 14.198], [6.239, 9.596, 14.693]]}, "run_times": ["melt and quench of 2 cells with the learned potential PET-MAD, 64 runs (153 atoms): 1,897 to 5,195 s each on 4 vCPUs (AMD EPYC, Intel Xeon).", "r²SCAN relaxation, 127 runs (153 atoms): 91 to 842 s each on 16 vCPUs (AMD EPYC, Intel Xeon).", "HSE06 single point, 4 runs (153 atoms): 380 to 517 s each on 16 vCPUs (AMD EPYC)."]}